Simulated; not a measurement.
{"formula": "SrNi3", "space_group": "Cmcm", "property": "altermagnetism and spin splitting", "method": {"name": "r²SCAN", "program": "dft", "known_error": "Its classing of a given order agreed with a second analysis for all 137 antiferromagnets in our tests, so it is as sure as the calculated order and structure."}, "notes": ["The remaining notes are on the crystal's structure and ground state.", "r²SCAN can give a metal moments that are too large, or that the real one lacks, and can choose the wrong order."], "caution": "The crystal's structure or ground state is in some doubt; see the notes after the results.", "values": {"is_altermagnet": false, "largest_spin_moment_within_a_sphere_μB": 0.54}, "structure": {"cell": {"a": 3.915, "b": 10.612, "c": 6.946}, "sites": [["Sr", "4c", 0, 0.0418, 0.25], ["Ni", "4c", 0, 0.7692, 0.25], ["Ni", "8f", 0, 0.296, 0.072]], "relaxed_in": "r²SCAN", "starting_structure": "a calculated one from the Alexandria database"}, "ground_state": {"method": "r²SCAN", "program": "dft", "energy_above_hull_meV_per_atom": 65, "magnetic_order": "antiferromagnetic", "kind_of_order_is_decided_in_this_method": false}, "notes_on_the_results": {"notes": ["In the calculated order, spins are parallel out to 4.10 Å, and opposed in all of the Ni2–Ni2 pairs at 4.44 Å and in none at 4.47 Å. An element's sites are numbered as they come in the structure. The real crystal's pattern can be another.", "It isn't an altermagnet, since a translation takes one spin's atoms to the other's, which makes the two spins' bands the same at every k-point. None of the orders that were searched is one.", "The remaining notes are on the crystal's structure and ground state.", "Another structure of this formula, one from Alexandria in space group P6_3/mmc, lies 38 meV per atom below the crystal.", "The magnetic order is undecided, since the lowest states are too close to rank with confidence."]}}